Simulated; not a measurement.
{"formula": "KV(CO3)(PO4)", "space_group": "P2_1", "property": "magnetic ground state among collinear orders", "method": {"name": "r²SCAN+U (U = 1 eV on V)", "program": "dft", "known_error": "On oxides and halides with a U in our tests, it told rightly whether a magnet has a net moment or is an antiferromagnet in 158 of 184, missed measured ordered moments by 0.3 μB on average, and gave an order to 10 of 11 that really have none. Its competing phases and elements may have used any of our builds. Put on one zero, their energies agreed within 0.13 meV per atom in nine of ten, but about one magnetic run in fifty ended in another state."}, "notes": ["The moments are spins alone, and a site's is that within a sphere whose radius is about 0.4 of its atom's shortest bond.", "A label such as O4 counts that element's sites, in the structure's order.", "A U can give moments to a compound with one d electron that really has none, as it does the metal SrVO₃, and VO₂, whose ions really pair."], "caution": "Some of these results are doubtful; see the notes after them.", "structure": {"cell": {"a": 5.089, "b": 6.126, "c": 9.41, "beta": 79.93}, "sites": [["K", "2a", 0.0967, 0, 0.3342], ["V", "2a", 0.2735, 0.9271, 0.8331], ["C", "2a", 0.4655, 0.9175, 0.5845], ["P", "2a", 0.3119, 0.4239, 0.9423], ["O", "2a", 0.2044, 0.9167, 0.6372], ["O", "2a", 0.1028, 0.4194, 0.0778], ["O", "2a", 0.2755, 0.6193, 0.8444], ["O", "2a", 0.277, 0.2248, 0.8442], ["O", "2a", 0.5603, 0.9216, 0.4558], ["O", "2a", 0.4061, 0.9228, 0.0237], ["O", "2a", 0.6022, 0.914, 0.6911]], "relaxed_in": "r²SCAN+U (U = 1 eV on V)", "starting_structure": "a calculated one from the Materials Project"}, "values": {"magnetic_order": "ferromagnetic", "kind_of_order_is_decided_in_this_method": false, "net_moment_μB_per_formula_unit": 1.0, "magnetisation_T": 0.081, "site_moments_μB": {"V": 0.81, "O4": -0.03}, "list_of_orders": [{"order": "spins opposed in none of the V–V pairs at 4.89 Å, none at 5.09 Å and all at 7.00 Å", "energy_meV_per_magnetic_atom": 0.0}, {"order": "parallel spins", "energy_meV_per_magnetic_atom": 0}, {"order": "spins opposed in none of the V–V pairs at 4.89 Å, all at 5.09 Å and all at 7.00 Å", "energy_meV_per_magnetic_atom": 0.1}, {"order": "spins opposed in none of the V–V pairs at 4.89 Å, all at 5.09 Å and none at 7.00 Å", "energy_meV_per_magnetic_atom": 0.1}, {"order": "spins opposed in all of the V–V pairs at 4.89 Å, all at 5.09 Å and all at 7.00 Å", "energy_meV_per_magnetic_atom": 2.4}]}, "ground_state": {"method": "r²SCAN+U", "program": "dft", "energy_above_hull_meV_per_atom": 41}, "notes_on_the_results": {"notes": ["By their coarse meshes of k-points, the list's energies can be several meV off.", "The crystal's relaxation moved far from the starting structure.", "The magnetic order is undecided, since the lowest states are too close to rank with confidence. One of them has opposed spins and no net moment, and the values are for another.", "This is the lowest state found from 17 collinear starts. The list's distances and energies, per V, are from rougher runs with fewer k-points, on the structure relaxed from parallel spins. With the full k-points, and relaxed only where that promised a gain, the best other state lies within 0.1 meV per V of it. In the rougher runs, an opposed order at +2.4 meV per V has a gap in r²SCAN+U that is 0.06 eV wider than parallel spins'. The list leaves out further states, from +1.2 up.", "The electrons with a U may settle in several states, and this is the lowest that a search found in this cell."]}}